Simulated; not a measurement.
{"step": "SiFN(CH3)2* → SiN(CH3)2* + F*", "face": "CsCl-type RuSi(110)", "about": "Part of a network of reactions for the thermal atomic layer deposition of RuSi on itself. The slab was cut from the crystal at rev-vdW-DF2's lattice (a = 2.931 Å), and is 6.3 Å thick, with its lowest 50% of atoms held and Ru and Si outermost. In rev-vdW-DF2 it had the lowest surface energy of 8 endings of 5 low-index faces that aren't polar, each in its smallest cell, at chemical potentials midway between those of the film's equilibria with its two neighbouring solids. In rev-vdW-DF2's tests of this slab with Cl, CO and an adatom, a finer k-mesh than the energies' moved an energy of adsorption by up to 0.03 eV (1.5%), a wider cell (where the site was the same) by 0.02 eV (1.1%), and more held layers by 0.04 eV (2.2%), where the percentages are of those energies' mean size. The film is taken to be this form of the crystal, though it may grow in another, or be amorphous.", "method": "Plane-wave PAW DFT in our DFT code. rev-vdW-DF2 made the structures and vibrations, from starts that learned potentials proposed, and r²SCAN+rVV10, optB88-vdW and RPBE are single points on those structures. optB88-vdW is close kin to rev-vdW-DF2, so their agreement shows little, and RPBE has no dispersion, so it binds large fragments too weakly. A star marks what is adsorbed. Each fragment is alone in its cell on a clean face, where a film that grows is crowded and rough. Energies are electronic, with no zero-point energy unless they say so. The slab is Ru32Si32, with its lowest 32 atoms held, in a cell of 0.97 nm² by 25 Å, with a dipole correction. Its k-mesh is 2×2 shifted for structures and 3×3 for energies, which are extrapolated from a Gaussian smearing of 0.2 eV. Each energy had a search for lower electronic states. rev-vdW-DF2's also tested for a magnet, and the other methods have spin only where it found one. Wavenumbers are with the slab held still, so by the reduced mass the stretch of a bond to one of its atoms is too low, by up to about half where that atom is much the lighter. Reactants and products are each at their lowest found, and apart, from runs that aren't among those timed here. Atoms count as bonded within 1.22 times the sum of their covalent radii plus 0.1 Å, and hollows of different stacking aren't told apart.", "search": "The learned potential PET-MAD began 18 scans and 40 guesses with the bonds half made, and refined the lowest, which it also tried at 24 other places. Another learned potential climbed from 32 copies of the lowest tops. DFT tried 1 of the lowest paths, and a lower one may exist. Moves between sites and conformers are taken to be faster than the step. One calculator jumped between all these structures, which is the likely cause of any warning on its trajectory's energy.", "known_errors": ["Against 15 barriers of small molecules on Ru, Rh, Ir and NiAl, derived from measurements (three are those of functionals that match molecular beams, one of them RPBE), the mean absolute error was 0.41 eV (46% of the mean size) in rev-vdW-DF2, 0.50 (55%) in r²SCAN+rVV10, 0.35 (39%) in optB88-vdW and 0.16 (18%) in RPBE. On average rev-vdW-DF2 put the 7 from the gas 0.56 eV (77%) too low, the 5 splittings on the surface 0.29 eV (31%) too low and the 3 recombinations 0.28 eV (22%) too high. In rev-vdW-DF2, 29 differences between them of over 0.2 eV (0.87 on average) were 58% off, and 86% had the right sign. So rev-vdW-DF2 missed our pass mark (0.2 eV and 25%, with differences under 50% off and 85% right in sign). RPBE met it. Trends between faces are barely tested. No measured case had a halogen, a precursor or a large ligand, or was on Mo or a silicide.", "A random 162 steps were searched again on PET-MAD alone, about three times as hard and from another seed. In rev-vdW-DF2 its top was over 0.1 eV lower (about 14% of a typical barrier) in 24, and that much higher in 11. Only 10 of the lower ones were converged saddles that lead to the products, and those were at most 0.5 eV lower.", "As a test of the program alone, VASP made r²SCAN+rVV10 single points on the same structures for 1099 steps of smaller fragments without spin. Its barriers differed from our DFT code's by a mean 0.004 eV (0.6% of their mean size), and by at most 0.03."], "outcome": "The top is a saddle that was converged on DFT's forces, with a negative curvature along its mode. DFT relaxations from its two sides gave the structures before and after it. Those could stop at 0.05 eV/Å, so either may be a shelf and no true minimum.", "top_above_the_reactants_eV": {"rev-vdW-DF2": 0.88, "r²SCAN+rVV10": 0.96, "optB88-vdW": 0.86, "RPBE": 0.62, "range": "0.34 eV, 41% of their mean size (0.10 eV without RPBE)"}, "reaction_energy_eV": {"rev-vdW-DF2": 0.76, "r²SCAN+rVV10": 0.78, "optB88-vdW": 0.7, "RPBE": 0.38, "range": "0.40 eV, 61% of their mean size (0.08 eV without RPBE)", "signs": "agree"}, "rates": {"about": "By transition-state theory, at kT/h over the highest in free energy of the top and the two sides, with no tunnelling, diffusion or count of equivalent paths. Where two fragments meet, a constant is per site, and is to be multiplied by both coverages. The adsorbate's atoms vibrate harmonically on a rigid slab, with imaginary modes and those under 50 cm⁻¹ raised to that, which understates the entropy of what is loosely bound.", "°C": [200, 300, 400], "forward": {"rev-vdW-DF2_zero_point_change_to_the_top_eV": -0.05, "rev-vdW-DF2_prefactor_over_the_top_at_300_°C_per_s": "8.2e+13", "log10_rate_constant_per_s": {"rev-vdW-DF2": [5.0, 6.6, 7.7], "r²SCAN+rVV10": [4.1, 5.9, 7.2], "optB88-vdW": [5.2, 6.8, 7.9], "RPBE": [7.7, 8.9, 9.7], "range": [3.6, 3.0, 2.5], "range_without_RPBE": [1.1, 0.9, 0.7]}}, "backward": {"rev-vdW-DF2_zero_point_change_to_the_top_eV": -0.02, "rev-vdW-DF2_prefactor_over_the_top_at_300_°C_per_s": "3.3e+12", "log10_rate_constant_per_s": {"rev-vdW-DF2": [11.4, 11.6, 11.8], "r²SCAN+rVV10": [10.7, 11.1, 11.3], "optB88-vdW": [11.0, 11.2, 11.5], "RPBE": [10.1, 10.5, 10.8], "range": [1.3, 1.1, 1.0], "range_without_RPBE": [0.7, 0.5, 0.5]}}}, "in_rev-vdW-DF2": {"apart": {"SiFN(CH3)2*": "N to 1 Si; Si to 2 Ru and 2 Si", "SiN(CH3)2*": "Si to 2 Ru and 2 Si", "F*": "F to 1 Si"}, "along_the_path": {"before": {"eV_against_the_top_on_the_structures_mesh": -0.88, "parting_Si10–F11_Å": 1.62, "bonded": "N to 1 Si; Si to 2 Ru and 2 Si"}, "top": {"eV_against_the_top_on_the_structures_mesh": 0.0, "parting_Si10–F11_Å": 2.07, "bonded": "Si to 2 Ru and 2 Si; F to 1 Si"}, "after": {"eV_against_the_top_on_the_structures_mesh": -0.09, "parting_Si10–F11_Å": 2.73, "bonded": "Si to 2 Ru and 2 Si; F to 1 Si"}}, "at_the_top": {"bonds_to_the_slab_Å": {"Si10–Ru(s)": [2.35, 2.35], "Si10–Si(s)": [2.67, 2.77], "F11–Si(s)": [1.81]}, "own_bonds_Å": {"C1–N5": 1.46, "N5–C6": 1.46, "N5–Si10": 1.69, "Si10–F11": 2.07}, "bader_charge_e": -0.08, "bader_charges_e": {"C1": 0.35, "N5": -1.47, "C6": 0.35, "Si10": 1.53, "F11": -0.9}, "work_function_eV": {"clean": 5.14, "with_it": 4.4}, "d_band_centre_of_the_bonded_atoms_when_clean_eV": -1.33, "largest_move_of_a_slab_atom_Å": 0.42, "wavenumbers_cm-1": "100i 40 50 59 143 150 180 181 213 224 274 325 385 430 706 982 1053 1076 1126 1156 1281 1396 1420 1424 1434 1445 1468 2898 2901 2944 2952 3006 3007", "structure_Å": "C1 0.00 0.00 4.04; H2 -0.87 0.60 4.36; H3 -0.36 -0.81 3.39; H4 0.47 -0.45 4.93; N5 0.94 0.84 3.31; C6 1.46 1.98 4.06; H7 0.63 2.63 4.38; H8 2.13 2.58 3.42; H9 2.02 1.65 4.95; Si10 1.52 0.43 1.77; F11 3.17 -0.73 2.19; Si(s) 3.39 -0.89 0.40; Si(s) -0.17 1.63 -0.08; Ru(s) 2.45 1.55 -0.08; Ru(s) 0.77 -0.81 -0.08"}}, "run_times": ["a search for a fragment's poses with the learned potential PET-MAD (75 atoms): 479 s on 16 vCPUs (Intel Xeon).", "a search for a step's saddles with the learned potential PET-MAD (75 atoms): 577 s on 16 vCPUs (Intel Xeon).", "rev-vdW-DF2 search for a saddle and its ends in our DFT code, with the learned potential PET-MAD choosing the steps (75 atoms): 713 s on 16 vCPUs (Intel Xeon).", "rev-vdW-DF2 relaxation of a slab in our DFT code (64 atoms): 22 s on 16 vCPUs (AMD EPYC).", "rev-vdW-DF2 single point on a slab in our DFT code, with a search for lower electronic states, 3 runs (64 to 75 atoms): 13 to 258 s each on 16 vCPUs (AMD EPYC, Intel Xeon).", "r²SCAN+rVV10 single point on a slab in our DFT code, with a search for lower electronic states, 2 runs (64 to 75 atoms): 79 to 81 s each on 16 vCPUs (AMD EPYC).", "optB88-vdW single point on a slab in our DFT code, with a search for lower electronic states, 2 runs (64 to 75 atoms): 22 to 33 s each on 16 vCPUs (AMD EPYC).", "RPBE single point on a slab in our DFT code, with a search for lower electronic states, 2 runs (64 to 75 atoms): 19 to 22 s each on 16 vCPUs (AMD EPYC).", "searches for saddles and their ends with a learned potential, and not DFT (75 atoms): 7 s on one shared H100.", "rev-vdW-DF2 force constants of an adsorbate by finite differences in our DFT code, 2 runs (75 atoms): 394 to 840 s each on 16 vCPUs (AMD EPYC, Intel Xeon)."]}